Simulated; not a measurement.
{"formula": "Ag2In2Se3S", "space_group": "C2", "property": "spin–orbit splittings at the band edges", "method": {"name": "r²SCAN with spin–orbit coupling", "program": "dft", "known_error": "In our tests on 11 semiconductors with no atom heavier than tellurium, r²SCAN's split-off energies were typically 5% under the measured ones (in Carrier and Wei, arXiv:cond-mat/0403409), while its gaps are usually too narrow, and its spin splittings have had only one test against measurement (Sakano et al., arXiv:1205.3005)."}, "notes": ["The bands, and so the gap, were made self-consistent with spin–orbit coupling, with no atom moved.", "Coordinates of k are in the reciprocal axes of the conventional cell.", "The remaining notes are on the crystal's structure and ground state.", "r²SCAN+rVV10 puts Cu's and Ag's filled d levels too high, so such a compound's gap is typically 0.6 to 1.1 eV too narrow, and can close."], "caution": "Some of these results are doubtful; see the notes after them.", "structure": {"cell": {"a": 13.029, "b": 6.138, "c": 5.958, "beta": 117.5}, "sites": [["Ag", "4c", 0.111, 0, 0.8029], ["In", "4c", 0.1269, 0.5097, 0.3717], ["Se", "2a", 0, 0.7655, 0], ["Se", "4c", 0.2399, 0.239, 0.2353], ["S", "2b", 0, 0.2944, 0.5]], "relaxed_in": "r²SCAN+rVV10", "starting_structure": "a calculated one, made by putting other elements into a structure from the Materials Project or the Crystallography Open Database and relaxing it with the learned potential PET-OMat"}, "values": {"r²SCAN_gap_without_the_coupling_eV": 0.65, "r²SCAN_gap_with_the_coupling_eV": 0.63, "valence_top_at": "near k = (0.01, 0, −0.02)", "conduction_bottom_at": "Γ", "valence_split_off_energy_eV": 0.15, "valence_spin_splitting_meV": 6, "valence_spin_splitting_coefficient_α_eV_Å": 0.19, "conduction_spin_splitting_meV": 0, "conduction_spin_splitting_coefficient_α_eV_Å": 0.09}, "ground_state": {"method": "r²SCAN+rVV10", "program": "dft", "energy_above_hull_meV_per_atom": 2, "magnetic_order": "none"}, "notes_on_the_results": {"notes": ["r²SCAN's gap with the coupling, 0.63 eV, is well under HSE06's with spin–orbit coupling, 1.16, which can make the spin splittings many times too large.", "Without the coupling, the valence edge at Γ has three levels within 281 meV. With it, the second pair of levels there lies 159 meV lower than the first, and the third 330 meV lower. That fits one threefold level which the crystal field has split, with a split-off energy of 152 meV, though the levels' orbitals weren't examined.", "Without the coupling, the conduction edge isn't a threefold level that lies clear of the other bands, so it gets no split-off energy.", "Spins at the valence edge: the band's two branches lie 6.2 meV apart. The edge lies 0.017 Å⁻¹ from Γ, where time reversal makes them meet, and 1.3 meV higher than the band there. Near Γ they part by 2αk, with a linear coefficient α of 0.19 eV Å along [0 0 1], 0.15 along [0 1 0], and next to nothing at right angles to both. The spins turn the opposite way to k as k goes round the point, in Dresselhaus's pattern. Their component along any one axis makes up at most 56% of their squared length, with each direction of k weighted by its splitting squared. By the same measure, Rashba's pattern makes up 0%.", "Spins at the conduction edge: the band's two branches lie within 1 meV of each other. Near Γ they part by 2αk, with a linear coefficient α of 0.09 eV Å roughly along [1 0 3] and next to nothing across it. The spins mix Rashba's pattern with Dresselhaus's. Their component along any one axis makes up at most 90% of their squared length, with each direction of k weighted by its splitting squared. By the same measure, Rashba's pattern makes up 44%."]}, "run_times": {"this_property": ["r²SCAN single point, 2 runs (8 atoms): 9 s (50 k-points) and 26 s (200 k-points) on 4 vCPUs (AMD EPYC).", "r²SCAN single point with band energies (8 atoms, 135 k-points, bands at 179 k-points): 17 s on 16 vCPUs (AMD EPYC).", "r²SCAN single point with band energies (8 atoms, 135 k-points, bands at 5 k-points): 16 s on 4 vCPUs (AMD EPYC).", "r²SCAN+SOC single point with band energies (8 atoms, 75 k-points, with a search for the band edges over many further k-points): 87 s on 16 vCPUs (AMD EPYC).", "Together these used 31 vCPU-minutes."]}}